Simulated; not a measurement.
{"formula": "Sr2InOsO6", "space_group": "P2_1/c", "property": "effective masses", "method": {"name": "r²SCAN without spin–orbit coupling or phonons, as the bare bands' conductivity masses, averaged over each edge's carriers at 300 K", "program": "The DFT code and BoltzTraP2 26.3.1", "known_error": "We have no test on magnets, whose masses depend strongly on the functional."}, "notes": ["A carrier's mass is the harmonic mean over directions.", "The distance to the next band is the least at one k-point, among the states within 0.1 eV of the edge.", "The masses are averaged over magnetic domains.", "Spin–orbit coupling on its heavy atoms can change the masses markedly.", "The moments are held in their order, which a real crystal may have lost at 300 K. Another order, even of nearly the same energy, can halve or double a heavy mass.", "The remaining notes are on the crystal's structure and ground state.", "With spin–orbit coupling a gap in r²SCAN is usually too narrow, so it needn't be nearer the real one than the gap without.", "The magnetic orders were compared without spin–orbit coupling, which is strong on Os, and can change which is lowest.", "r²SCAN can choose the wrong magnetic order, or give one to a crystal that really has none."], "caution": "Some of these results are doubtful; see the notes after them.", "values": {"electron_mass_mₑ": 2.7, "electron_masses_by_direction_mₑ": {"at 10° from the normal to the ab plane": 2.0, "along b": 3.3, "at 10° from a": 3.3}, "electron_density_of_states_mass_mₑ": 2.6, "effective_density_of_conduction_states_at_300_K_per_cm3": 1e+20, "distance_to_the_next_conduction_band_of_its_spin_eV": 0.01, "hole_mass_mₑ": 2.5, "hole_masses_by_direction_mₑ": {"normal to the ab plane": 1.9, "along b": 2.9, "along a": 3.2}, "hole_density_of_states_mass_mₑ": 2.6, "effective_density_of_valence_states_at_300_K_per_cm3": 1.1e+20, "distance_to_the_next_valence_band_of_its_spin_eV": 0.14}, "structure": {"cell": {"a": 5.701, "b": 5.718, "c": 9.858, "beta": 125.16}, "sites": [["Sr", "4e", 0.2566, 0.0318, 0.7502], ["In", "2a", 0, 0, 0], ["Os", "2d", 0.5, 0, 0.5], ["O", "4e", 0.1914, 0.0145, 0.2614], ["O", "4e", 0.263, 0.7049, 0.0361], ["O", "4e", 0.3348, 0.226, 0.0376]], "relaxed_in": "r²SCAN", "starting_structure": "a calculated one from the Materials Project"}, "ground_state": {"method": "r²SCAN", "program": "dft", "energy_above_hull_meV_per_atom": 0, "magnetic_order": "antiferromagnetic"}, "notes_on_the_results": {"notes": ["The gap of these bands, 1.29 eV, is well under HSE06's, 2.50, so their edges may be other states than the real ones, or have other shapes.", "The magnetic cell is twice as large as the crystal's primitive cell. That folds the bands, so the next band can be the same one, brought from another wavevector.", "The remaining notes are on the crystal's structure and ground state.", "Learned potentials relaxed some other structures of this formula and put them higher, and DFT didn't calculate them, so one may still be lower.", "The ground state's band edges weren't searched for again with spin–orbit coupling, so its gap with that may be too wide.", "Without a U, the gap in r²SCAN of a compound with moments on an open d shell can be several times too narrow."]}, "run_times": {"this_property": ["r²SCAN single point with band energies, 5 runs (40 atoms, 96 k-points, spin-polarised): from 98 s (bands at 50 k-points) to 3.1 min (bands at 285 k-points) on 16 vCPUs (AMD EPYC), summing to 13 min.", "BoltzTraP2, band interpolation and Boltzmann transport (40 atoms, 24 bands, 577 irreducible k-points): 9 s on 4 vCPUs (AMD EPYC).", "Together these used 3.6 vCPU-hours."]}}